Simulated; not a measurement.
{"formula": "Ba2BiAlS5", "space_group": "Cmc2_1", "property": "surface energy and band edges", "of": {"face": "(0 0 1)", "terminations": ["Ba, with S at 0.12 Å beneath it as cut", "S, with Ba at 0.79 Å beneath it as cut"]}, "method": {"name": "r²SCAN+rVV10 on a slab", "program": "dft"}, "notes": ["The cut breaks 16.5 Ba–S (3.17 to 3.42 Å) bonds per nm², for the two new faces together.", "The slab's two sides differ, so its energy and stress are their means, and any pair of numbers is in the order of the terminations.", "The slab is bare and stoichiometric. A learned potential (PET-OMat) chose its cut.", "The values leave out spin–orbit coupling.", "The remaining notes are on the crystal's structure and ground state.", "Without spin–orbit coupling, the gap in r²SCAN+rVV10 of a compound of Pb, Bi or Po can be far wider than the real one, as it is in PbTe and Bi₂Te₃.", "With spin–orbit coupling a gap in r²SCAN+rVV10 is usually too narrow, so it needn't be nearer the real one than the gap without."], "caution": "Some of these results are doubtful; see the notes after them.", "structure": {"cell": {"a": 4.065, "b": 17.929, "c": 13.096}, "sites": [["Ba", "4a", 0, 0.1133, 0], ["Ba", "4a", 0, 0.1317, 0.3543], ["Bi", "4a", 0, 0.2027, 0.651], ["Al", "4a", 0, 0.4491, 0.2654], ["S", "4a", 0, 0.0264, 0.6791], ["S", "4a", 0, 0.2903, 0.0091], ["S", "4a", 0, 0.3255, 0.3072], ["S", "4a", 0, 0.346, 0.6748], ["S", "4a", 0, 0.4928, 0.9143]], "relaxed_in": "r²SCAN+rVV10", "starting_structure": "a calculated one from the Alexandria database", "slab": {"atoms": 36, "thickness_A": 26.2, "surface_cell": {"a": 4.07, "b": 9.19, "gamma": 77.2}}}, "values": {"mean_surface_energy_J_per_m2": null, "ionisation_energy_eV": null, "electron_affinity_eV": null}, "ground_state": {"method": "r²SCAN+rVV10", "program": "dft", "energy_above_hull_meV_per_atom": 33, "magnetic_order": "none"}, "notes_on_the_results": {"notes": ["As cut, the slab has an electric field inside, from a polar cut or from charge that passes between its sides, and it wasn't relaxed. Another termination of this face needn't have one. Such a field tilts a slab's levels, and makes its energy depend on its thickness. So its figures are unreliable, and none is given as a value.", "The remaining notes are on the crystal's structure and ground state.", "The crystal lies 33 meV per atom above another structure of this formula, one built by analogy with a form of Ba₂BiGaS₅, in space group Pnma."], "on_the_method": {"known_error": "None applies, since it gives no value."}}, "run_times": {"this_property": ["The learned potential PET-OMat, first guess at the structure, which DFT may not use (18 atoms): 13 s on 4 vCPUs (AMD EPYC).", "The learned potential PET-OMat, screening and relaxations of candidate slabs, 4 runs (at most 128 atoms): from 55 s (1 face) to 5.9 min (13 faces) on 16 vCPUs (AMD EPYC), summing to 9.5 min.", "r²SCAN+rVV10 relaxation in a fixed cell, 8 runs (cell with vacuum): from 54 s (36 atoms, 8 k-points, 8 steps) to 3.2 min (162 atoms, 2 k-points, 7 steps) on 16 vCPUs (Intel Xeon), summing to 16 min.", "r²SCAN+rVV10 single point, 15 runs: from 16 s (72 atoms, 2 k-points, cell with vacuum) to 4.1 min (162 atoms, 4 k-points, cell with vacuum) on 16 vCPUs, summing to 22 min.", "r²SCAN+rVV10 single point, 6 runs: from 19 s (36 atoms, 3 k-points, cell with vacuum) to 36 s (18 atoms, 48 k-points) on 4 vCPUs (Intel Xeon), summing to 3.0 min.", "r²SCAN+rVV10 single point with band energies, 4 runs (cell with vacuum): from 2.4 min (54 atoms, 10 k-points, bands at 21 k-points) to 14 min (162 atoms, 4 k-points, bands at 12 k-points) on 16 vCPUs (Intel Xeon), summing to 26 min.", "r²SCAN+rVV10 single point with band energies, 2 runs (18 atoms, 20 k-points, bands at 1 k-point): 23 to 24 s each on 4 vCPUs (Intel Xeon).", "HSE06 single point with band energies (18 atoms, 20 k-points, bands at 3 k-points): 42 s on 16 vCPUs (Intel Xeon).", "HSE06 single point, 4 runs (cell with vacuum): from 70 s (36 atoms, 3 k-points) to 3.0 min (108 atoms, 1 k-point) on 16 vCPUs (Intel Xeon), summing to 8.6 min.", "Together these used 22 vCPU-hours.", "These runs were for 6 cuts of its faces together."]}}